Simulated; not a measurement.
{"formula": "RbYHgI6", "space_group": "P312", "property": "electric field gradients and quadrupole couplings", "method": {"name": "r²SCAN+rVV10", "program": "dft", "known_error": "These runs use's own PAW data, which differ from the ground state's."}, "notes": ["The gradients are for atoms at rest. Vzz is the tensor's principal value of largest size. A coupling is the size of eQVzz/h, for the isotope's tabulated quadrupole moment Q (Stone, IAEA, INDC(NDS)-0833, 2021).", "Spin–orbit coupling is left out, which can move the gradients at and beside Hg and I. In our tests it moved some heavy elements' by next to nothing, and Bi's in Bi₂Se₃ by over half.", "We haven't compared a gradient at Hg with measurement, so the known error doesn't cover it.", "The remaining notes are on the crystal's structure and ground state.", "The gap of a halide in r²SCAN+rVV10 is typically 25 to 35% too narrow, by our tests.", "With spin–orbit coupling a gap in r²SCAN+rVV10 is usually too narrow, so it needn't be nearer the real one than the gap without."], "caution": "Some of these results are doubtful; see the notes after them.", "structure": {"cell": {"a": 7.803, "c": 7.679}, "sites": [["Rb", "1a", 0, 0, 0], ["Y", "1d", "1/3", "2/3", 0.5], ["Hg", "1f", "2/3", "1/3", 0.5], ["I", "6l", -0.0001, 0.3739, 0.7306]], "relaxed_in": "r²SCAN+rVV10", "starting_structure": "a calculated one from the Alexandria database"}, "values": {"sites": {"Rb": {"Vzz_1e21_V_per_m2": -0.65, "asymmetry": 0.0, "isotope": "87Rb", "quadrupole_coupling_size_MHz": 2.1, "highest_NQR_line_MHz": 1.05}, "Y": {"Vzz_1e21_V_per_m2": -0.46, "asymmetry": 0.0}, "Hg": {"Vzz_1e21_V_per_m2": -1.59, "asymmetry": 0.0, "Vzz_axis": "along c", "isotope": "201Hg", "quadrupole_coupling_size_MHz": 14.9, "highest_NQR_line_MHz": 7.43}, "I": {"Vzz_1e21_V_per_m2": -21.7, "asymmetry": 0.84, "isotope": "127I", "quadrupole_coupling_size_MHz": 361, "highest_NQR_line_MHz": 98.1}}}, "ground_state": {"method": "r²SCAN+rVV10", "program": "dft", "energy_above_hull_meV_per_atom": 60, "magnetic_order": "none"}, "notes_on_the_results": {"notes": ["Where the asymmetry is near 1, Vzz's sign and axis say little."]}, "run_times": {"this_property": ["r²SCAN+rVV10 single point with electric field gradients (9 atoms, 5×5×5 k-mesh): 27 s on 4 vCPUs (Intel Xeon)."]}}